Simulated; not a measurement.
{"formula": "Ca2ScIn3", "space_group": "Cmmm", "property": "plasma frequency and Fermi velocity", "method": {"name": "r²SCAN", "program": "The DFT code and BoltzTraP2 26.3.1", "known_error": "In our tests on 28 metals, its plasma frequencies missed the measured ones by 13% in the median and were mostly too high, most of all in the magnets Fe and FeSn, at 1.7 and 2.6 times the measured."}, "notes": ["BoltzTraP2 interpolated the bands from 2049 irreducible k-points. The sums over the Fermi surface are at 300 K, without spin–orbit coupling. The plasma frequency is Drude's, unscreened. All electrons are taken to have one mean free path λ, which isn't calculated. Correlations that make electrons heavier are left out."], "values": {"plasma_frequency_eV": 4.06, "rms_fermi_velocity_1e5_m_per_s": 6.04, "resistivity_times_mean_free_path_1e-16_ohm_m2": 19.2, "lowest_plasma_frequency_eV": 3.49, "highest_plasma_frequency_eV": 4.59, "resistivity_times_mean_free_path_along_best_axis_1e-16_ohm_m2": 15.1, "resistivity_times_mean_free_path_along_worst_axis_1e-16_ohm_m2": 25.1}, "structure": {"cell": {"a": 5.257, "b": 15.788, "c": 7.532}, "sites": [["Ca", "2a", 0, 0, 0], ["Ca", "2d", 0, 0, 0.5], ["Ca", "4i", 0, 0.337, 0], ["Sc", "4j", 0, 0.3344, 0.5], ["In", "4l", 0, 0.5, 0.2675], ["In", "8n", 0, 0.1719, 0.2686]], "relaxed_in": "r²SCAN", "starting_structure": "a calculated one from the Alexandria database"}, "ground_state": {"method": "r²SCAN", "program": "dft", "energy_above_hull_meV_per_atom": 38, "magnetic_order": "none"}, "notes_on_the_results": {"notes": ["The plasma frequency is 4.59 eV along c, 4.04 along b and 3.49 along a, with a root mean square of 4.06. On their own k-mesh, these sums have 0.45 states per eV and atom at the Fermi level.", "The resistivity times λ is 15.1 × 10⁻¹⁶ Ω m² along c, 19.9 along b and 25.1 along a, with a harmonic mean of 19.2."]}, "run_times": {"this_property": ["r²SCAN single point with band energies, 9 runs (12 atoms, 144 k-points): from 13 s (bands at 50 k-points) to 81 s (bands at 2,049 k-points) on 16 vCPUs (AMD EPYC), summing to 4.4 min.", "BoltzTraP2, band interpolation and Boltzmann transport, 5 runs (12 atoms, 8 bands): from 5 s (50 irreducible k-points) to 27 s (2,049 irreducible k-points) on 4 vCPUs (AMD EPYC), summing to 51 s.", "Together these used 74 vCPU-minutes."]}}